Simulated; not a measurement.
{"material": "amorphous Ge₃₈Sb₂₂Te₄₀", "family": "selector and phase-change alloys", "design": {"base": "Te", "second": "Ge", "second_percent": 38, "third": "Sb", "third_percent": 22, "fourth": null, "fourth_percent": 0}, "nominal_atomic_percent": {"Ge": 38.0, "Sb": 22.0, "Te": 40.0}, "method": "One cell of this glass, which learned potentials quenched from the melt and DFT then relaxed. One cell's values scatter about the glass's. The melts were cooled under a load, which was chosen to bring six trial glasses near their measured densities. So fast a quench leaves more disorder than a real glass has, and the composition may really crystallise or unmix. VASP then calculated the cells in r²SCAN+rVV10 at one k-point, without spin. A cell counts as relaxed if no force is over 0.15 eV/Å. A learned potential proposes how the ions follow a strain or a field, and directions in which it slides are pinned. That can leave one cell's modulus a fifth too high. The moduli are Voigt's averages, an upper bound. Neighbours are counted within 0.4 Å of the sum of their covalent radii but not across four-membered rings, and their means are over the atoms. The mean bond length averages each kind of bond's median. The formation energy is from the elements' crystals and molecules, whose runs had their own cutoff and k-meshes, with no correction. The electrons' responses are plain r²SCAN's. The spectrum is of independent electrons on a finer mesh, with the empty bands raised by HSE06's shift. Tauc's line is fitted where α is 100,000 to 400,000 per cm. The index is at 1550 nm, from that spectrum alone. The index leaves out the defects' absorption, below the Tauc gap or under 0.25 eV in r²SCAN. A nearly gapless cell's index can be a fifth from the others'.", "check_against_measurements": {"summary": "Against measurements on chalcogenide films and glasses, this method's mean error, and its root-mean-square error in a change, were: density 3% low and 4% (32 cases, and 1 with no value); Young's modulus 14% low and 20% (32 cases); index 7% high and 11% (18 cases); dielectric constant κ 4% high and 24% (8 cases, and 2 with no value); Tauc gap 22% low and 29% (27 cases). Over amorphous materials of all sorts, they were 1% high and 2% for 50 bond lengths, and 1% high and 13% for 53 coordination numbers. Between like materials the Tauc gap did no better than predicting no change. There were too few cases to judge dielectric constant κ. No formation energy or thermal conductivity was compared.", "properties": {"density": {"bar": "met", "least_change_taken_as_resolved": "10%"}, "Young's modulus": {"bar": "missed, with an error in a change of 20%, against a bar of 13% and 44% for predicting no change", "least_change_taken_as_resolved": "22%"}, "refractive index": {"bar": "missed, with an error in a change of 11%, against a bar of 3.5% and 22% for predicting no change", "least_change_taken_as_resolved": "13%"}, "mean bond length": {"bar": "missed, with an error in a change of 2.7% among films, against a bar of 2% and 22% for predicting no change", "least_change_taken_as_resolved": "4%"}, "mean coordination number": {"bar": "missed, with an error in a change of 13% (15% among films), against a bar of 10% and 69% for predicting no change", "least_change_taken_as_resolved": "17%"}}, "failed": {"Tauc gap, between like materials": "an error in a change of 29%, against a bar of 9% and 24% for predicting no change"}}, "atoms_in_the_cell": {"Ge": 38, "Sb": 22, "Te": 40}, "density_g_per_cm3": 5.607, "youngs_modulus_gpa": 31.361, "mean_coordination": 3.02, "mean_bond_length_angstrom": 2.703, "formation_energy_ev_per_atom": 0.07, "bulk_modulus_gpa": 21.717, "shear_modulus_gpa": 12.451, "failures": [], "structure_from_the_learned_potential": {"cubic_cell_side_angstrom": 14.511, "positions_angstrom": {"Ge": [[13.657, 12.735, 11.751], [5.663, 11.57, 3.375], [14.211, 9.825, 0.377], [7.298, 2.996, 6.603], [12.57, 6.798, 1.697], [12.308, 10.627, 11.744], [0.064, 11.774, 3.632], [5.032, 13.849, 9.145], [13.522, 13.586, 7.876], [9.577, 12.495, 9.484], [10.596, 0.763, 6.599], [11.598, 12.087, 8.128], [1.672, 11.304, 9.68], [4.672, 5.61, 4.289], [5.906, 10.81, 14.394], [2.241, 4.348, 2.02], [14.387, 9.465, 4.638], [4.15, 9.618, 2.94], [2.447, 12.096, 6.312], [3.99, 12.981, 4.523], [3.664, 9.901, 0.514], [12.388, 10.163, 9.35], [6.634, 12.631, 1.348], [8.733, 5.215, 9.45], [3.759, 2.624, 9.815], [11.274, 13.607, 4.679], [6.561, 0.958, 5.427], [9.278, 2.458, 0.227], [5.642, 4.849, 6.46], [11.462, 6.867, 6.081], [9.747, 3.041, 6.045], [3.667, 4.399, 7.964], [8.101, 2.667, 12.654], [1.767, 2.089, 13.052], [1.675, 10.798, 13.8], [2.657, 5.274, 12.236], [1.877, 9.763, 11.57], [8.755, 0.001, 8.215]], "Sb": [[7.341, 2.337, 2.071], [10.507, 8.476, 8.464], [0.832, 13.81, 9.854], [1.992, 5.832, 4.307], [7.941, 9.348, 11.417], [13.602, 3.15, 1.572], [5.675, 0.487, 0.422], [11.776, 1.415, 2.913], [5.906, 9.075, 6.045], [5.994, 7.755, 3.519], [0.725, 13.313, 13.9], [9.822, 11.684, 12.054], [12.022, 4.342, 12.504], [12.644, 8.42, 13.229], [6.614, 4.893, 12.947], [10.193, 3.789, 3.518], [0.579, 6.805, 7.371], [0.458, 7.459, 11.713], [10.057, 9.933, 0.385], [4.387, 8.874, 11.232], [10.948, 0.388, 0.329], [7.357, 6.797, 7.263]], "Te": [[13.992, 13.864, 5.231], [12.644, 5.265, 4.035], [1.241, 3.306, 10.66], [1.475, 3.98, 6.403], [4.175, 7.615, 13.75], [8.208, 10.294, 8.591], [12.963, 11.889, 1.508], [11.171, 10.923, 5.876], [2.573, 9.578, 5.162], [7.228, 2.046, 9.059], [5.645, 11.403, 11.863], [4.306, 3.271, 13.378], [8.997, 6.747, 4.988], [3.997, 11.292, 8.429], [3.094, 6.926, 8.617], [7.52, 8.698, 14.501], [6.701, 13.317, 6.96], [11.585, 14.25, 11.388], [0.456, 8.207, 2.298], [10.788, 8.521, 2.715], [7.166, 0.236, 12.503], [4.832, 4.513, 1.89], [2.295, 12.682, 2.504], [10.03, 3.035, 10.885], [1.487, 1.86, 2.23], [11.17, 4.661, 7.606], [0.151, 9.95, 7.991], [13.38, 6.423, 9.58], [8.452, 0.295, 3.762], [4.333, 1.047, 4.119], [2.936, 14.225, 12.332], [13.185, 1.865, 13.531], [0.993, 5.339, 14.394], [7.77, 10.619, 4.546], [12.673, 1.519, 8.012], [10.412, 4.838, 0.254], [3.1, 0.728, 7.933], [6.052, 5.524, 10.333], [9.966, 7.146, 10.983], [9.209, 12.32, 1.715]]}}, "structure_relaxed_by_dft": {"cubic_cell_side_angstrom": 14.615, "positions_angstrom": {"Ge": [[13.687, 12.833, 11.749], [5.559, 11.42, 3.257], [14.445, 9.915, 0.321], [7.332, 3.045, 6.63], [12.647, 6.969, 1.773], [12.302, 10.746, 11.856], [0.028, 11.857, 3.58], [5.005, 13.983, 9.271], [13.593, 13.638, 7.878], [10.065, 13.095, 9.926], [10.684, 0.788, 6.638], [11.708, 12.13, 8.331], [1.639, 11.321, 9.662], [4.738, 5.668, 4.323], [6.049, 10.833, 14.353], [2.343, 4.469, 2.059], [14.221, 9.579, 4.586], [3.848, 9.506, 2.93], [2.424, 12.365, 6.353], [4.006, 12.943, 4.461], [3.848, 9.838, 0.415], [12.544, 10.16, 9.507], [6.712, 12.592, 1.342], [8.795, 5.338, 9.492], [3.785, 2.619, 9.821], [11.329, 13.659, 4.756], [6.614, 0.914, 5.534], [9.304, 2.486, 0.265], [5.658, 4.908, 6.517], [11.437, 6.945, 6.236], [9.806, 3.069, 6.093], [3.631, 4.394, 7.955], [8.097, 2.622, 12.777], [1.982, 1.655, 13.013], [1.855, 10.816, 13.805], [2.665, 5.107, 12.336], [1.926, 9.787, 11.563], [8.901, 0.113, 8.376]], "Sb": [[7.339, 2.233, 2.083], [10.673, 8.476, 8.644], [0.791, 13.826, 9.835], [2.072, 5.95, 4.366], [8.076, 9.396, 11.391], [13.664, 3.36, 1.682], [5.73, 0.329, 0.45], [11.904, 1.553, 3.019], [5.714, 9.117, 5.989], [5.947, 7.838, 3.472], [0.865, 13.352, 13.766], [9.744, 11.662, 12.22], [11.959, 4.482, 12.66], [12.761, 8.545, 13.344], [6.557, 4.807, 13.058], [10.282, 3.899, 3.574], [0.584, 6.933, 7.369], [0.465, 7.507, 11.844], [10.239, 10.094, 0.519], [4.423, 8.882, 11.099], [11.098, 0.524, 0.384], [7.235, 7.009, 7.335]], "Te": [[14.107, 13.932, 5.248], [12.707, 5.4, 4.104], [1.259, 3.093, 10.822], [1.452, 4.022, 6.356], [4.347, 7.628, 13.616], [8.414, 10.225, 8.651], [13.183, 12.05, 1.295], [10.963, 11.254, 6.052], [2.22, 9.782, 5.466], [7.292, 2.118, 9.121], [5.826, 11.378, 11.742], [4.238, 3.18, 13.607], [8.968, 6.891, 5.116], [3.995, 11.443, 8.438], [3.122, 6.963, 8.592], [7.743, 8.803, 0.058], [6.896, 13.423, 7.12], [11.723, 0.006, 11.429], [0.457, 8.298, 2.326], [10.948, 8.699, 2.882], [7.294, 0.138, 12.67], [4.94, 4.509, 1.954], [2.255, 12.748, 2.466], [9.961, 3.126, 10.991], [1.425, 2.038, 2.331], [11.201, 4.66, 7.689], [0.104, 10.011, 7.928], [13.605, 6.435, 9.67], [8.533, 0.343, 3.83], [4.41, 0.934, 4.172], [3.239, 14.015, 12.169], [13.22, 2.083, 13.7], [1.077, 5.433, 14.537], [7.681, 10.671, 4.594], [12.858, 1.523, 7.916], [10.346, 4.922, 0.31], [3.112, 0.756, 7.961], [6.09, 5.473, 10.461], [10.157, 7.148, 11.118], [9.289, 12.413, 1.883]]}}, "run_times": ["melt and quench on a learned NEP in LAMMPS, and an anneal on PET-MAD-S 1.6, 6 runs (100 atoms): 661 to 875 s each on 4 vCPUs (Intel Xeon).", "r²SCAN+rVV10 relaxation in VASP, 6 runs (100 atoms): 600 to 1,211 s each on 16 vCPUs (AMD EPYC, Intel Xeon).", "r²SCAN response to a field in VASP, 3 runs (100 atoms): 1,623 to 5,382 s each on 16 vCPUs (AMD EPYC, Intel Xeon).", "r²SCAN+rVV10 force constants in VASP, 3 runs (100 atoms): 457 to 482 s each on 16 vCPUs (Intel Xeon).", "r²SCAN+rVV10 elastic constants in VASP, 6 runs (100 atoms): 609 to 1,728 s each on 16 vCPUs (AMD EPYC, Intel Xeon).", "HSE06 levels in VASP, 4 runs (100 atoms): 159 to 295 s each on 16 vCPUs (AMD EPYC, Intel Xeon).", "r²SCAN optical spectrum in VASP, 4 runs (100 atoms): 382 to 583 s each on 16 vCPUs (AMD EPYC, Intel Xeon).", "r²SCAN response to a field in VASP, with no result: 100 s on 16 vCPUs (AMD EPYC)."]}